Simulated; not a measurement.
{"formula": "Na3NbO4", "space_group": "C2/m", "property": "infrared spectrum", "method": {"name": "r²SCAN, from the harmonic vibrations at Γ and the Born charges", "program": "dft", "known_error": "In our tests of r²SCAN on 200 measured infrared and Raman lines of 41 crystals, half of the frequencies were within 1.6% and nine in ten within 7%, soft ones worst, but no intensity was compared with a measurement."}, "notes": ["By symmetry, the optical modes are 21Ag + 21Bg, seen in Raman spectra alone; and 22Au + 29Bu, seen in infrared spectra alone.", "Only a few kinds of bond are examined in naming a mode's motion, so it may also stretch others.", "The lines are at their harmonic, transverse frequencies. Stability away from Γ wasn't calculated. Intensities are areas, averaged over directions and for a mole of the formula as it's written. A relative one has the largest as 100, and is null where symmetry forbids the line. Brackets give the direction of the field that is absorbed. Only the main shares of the kinetic energy are given.", "The remaining notes are on the crystal's structure and ground state.", "In a wide-gap oxide of Ti, V, Nb, Ta, Mo or W, the gap in r²SCAN is typically 0 to 15% below the measured edge of absorption, by our tests."], "caution": "Some of these results are doubtful; see the notes after them.", "values": {"infrared_active_lines": 51, "strongest_line_cm-1": 657, "its_intensity_km_per_mol": 648, "total_intensity_km_per_mol": 4729, "highest_polar_longitudinal_frequency_cm-1": 775, "lines": [{"frequency_cm-1": 55, "symmetry": "Bu (⊥ b)", "relative_intensity": 7, "raman_active": false, "kinetic_energy": "Na 93%"}, {"frequency_cm-1": 100, "symmetry": "Bg", "relative_intensity": null, "raman_active": true, "kinetic_energy": "Nb 56%, Na 30%"}, {"frequency_cm-1": 104, "symmetry": "Ag", "relative_intensity": null, "raman_active": true, "kinetic_energy": "Nb 53%, Na 29%, O 18%"}, {"frequency_cm-1": 110, "symmetry": "Bu (⊥ b)", "relative_intensity": 0, "raman_active": false, "kinetic_energy": "Nb 60%, Na 28%", "motion": "bends Nb₄O₁₆ groups"}, {"frequency_cm-1": 116, "symmetry": "Bg", "relative_intensity": null, "raman_active": true, "kinetic_energy": "Nb 56%, Na 28%, O 16%"}, {"frequency_cm-1": 119, "symmetry": "Bu (⊥ b)", "relative_intensity": 12, "raman_active": false, "kinetic_energy": "Na 77%"}, {"frequency_cm-1": 121, "symmetry": "Au (∥ b)", "relative_intensity": 12, "raman_active": false, "kinetic_energy": "Na 81%"}, {"frequency_cm-1": 127, "symmetry": "Bg", "relative_intensity": null, "raman_active": true, "kinetic_energy": "Na 78%, Nb 17%"}, {"frequency_cm-1": 134, "symmetry": "Au (∥ b)", "relative_intensity": 5, "raman_active": false, "kinetic_energy": "Na 86%"}, {"frequency_cm-1": 136, "symmetry": "Ag", "relative_intensity": null, "raman_active": true, "kinetic_energy": "Na 88%"}, {"frequency_cm-1": 142, "symmetry": "Bu (⊥ b)", "relative_intensity": 0, "raman_active": false, "kinetic_energy": "Na 91%"}, {"frequency_cm-1": 150, "symmetry": "Au (∥ b)", "relative_intensity": 2, "raman_active": false, "kinetic_energy": "Nb 48%, Na 39%"}, {"frequency_cm-1": 153, "symmetry": "Ag", "relative_intensity": null, "raman_active": true, "kinetic_energy": "Nb 55%, O 27%, Na 17%", "motion": "bends Nb₄O₁₆ groups"}, {"frequency_cm-1": 165, "symmetry": "Au (∥ b)", "relative_intensity": 0, "raman_active": false, "kinetic_energy": "Na 92%"}, {"frequency_cm-1": 169, "symmetry": "Bg", "relative_intensity": null, "raman_active": true, "kinetic_energy": "Na 82%"}, {"frequency_cm-1": 173, "symmetry": "Bu (⊥ b)", "relative_intensity": 1, "raman_active": false, "kinetic_energy": "Na 84%"}, {"frequency_cm-1": 174, "symmetry": "Bg", "relative_intensity": null, "raman_active": true, "kinetic_energy": "Na 46%, Nb 28%, O 26%"}, {"frequency_cm-1": 179, "symmetry": "Ag", "relative_intensity": null, "raman_active": true, "kinetic_energy": "Na 95%"}, {"frequency_cm-1": 179, "symmetry": "Au (∥ b)", "relative_intensity": 0, "raman_active": false, "kinetic_energy": "Na 67%, O 23%"}, {"frequency_cm-1": 186, "symmetry": "Bu (⊥ b)", "relative_intensity": 6, "raman_active": false, "kinetic_energy": "Na 71%, O 16%"}, {"frequency_cm-1": 191, "symmetry": "Bg", "relative_intensity": null, "raman_active": true, "kinetic_energy": "Na 88%"}, {"frequency_cm-1": 196, "symmetry": "Bu (⊥ b)", "relative_intensity": 2, "raman_active": false, "kinetic_energy": "Na 79%"}, {"frequency_cm-1": 198, "symmetry": "Bg", "relative_intensity": null, "raman_active": true, "kinetic_energy": "Na 61%, Nb 24%, O 15%"}, {"frequency_cm-1": 210, "symmetry": "Bg", "relative_intensity": null, "raman_active": true, "kinetic_energy": "O 52%, Na 29%, Nb 19%"}, {"frequency_cm-1": 214, "symmetry": "Ag", "relative_intensity": null, "raman_active": true, "kinetic_energy": "Na 65%, Nb 20%, O 15%"}, {"frequency_cm-1": 214, "symmetry": "Bu (⊥ b)", "relative_intensity": 12, "raman_active": false, "kinetic_energy": "Na 75%"}, {"frequency_cm-1": 217, "symmetry": "Au (∥ b)", "relative_intensity": 2, "raman_active": false, "kinetic_energy": "Na 77%"}, {"frequency_cm-1": 217, "symmetry": "Bu (⊥ b)", "relative_intensity": 1, "raman_active": false, "kinetic_energy": "Na 78%"}, {"frequency_cm-1": 221, "symmetry": "Au (∥ b)", "relative_intensity": 5, "raman_active": false, "kinetic_energy": "Na 92%"}, {"frequency_cm-1": 222, "symmetry": "Bu (⊥ b)", "relative_intensity": 0, "raman_active": false, "kinetic_energy": "Na 75%, Nb 18%"}, {"frequency_cm-1": 230, "symmetry": "Ag", "relative_intensity": null, "raman_active": true, "kinetic_energy": "Nb 48%, O 31%, Na 21%", "motion": "bends Nb₄O₁₆ groups"}, {"frequency_cm-1": 232, "symmetry": "Au (∥ b)", "relative_intensity": 0, "raman_active": false, "kinetic_energy": "Na 77%, O 16%"}, {"frequency_cm-1": 232, "symmetry": "Bu (⊥ b)", "relative_intensity": 4, "raman_active": false, "kinetic_energy": "Na 81%, O 16%"}, {"frequency_cm-1": 239, "symmetry": "Bg", "relative_intensity": null, "raman_active": true, "kinetic_energy": "Na 88%"}, {"frequency_cm-1": 240, "symmetry": "Au (∥ b)", "relative_intensity": 2, "raman_active": false, "kinetic_energy": "Na 90%"}, {"frequency_cm-1": 253, "symmetry": "Au (∥ b)", "relative_intensity": 11, "raman_active": false, "kinetic_energy": "Na 85%"}, {"frequency_cm-1": 257, "symmetry": "Bu (⊥ b)", "relative_intensity": 4, "raman_active": false, "kinetic_energy": "O 60%, Na 36%"}, {"frequency_cm-1": 257, "symmetry": "Bg", "relative_intensity": null, "raman_active": true, "kinetic_energy": "O 46%, Na 42%"}, {"frequency_cm-1": 265, "symmetry": "Bu (⊥ b)", "relative_intensity": 9, "raman_active": false, "kinetic_energy": "Na 81%, O 16%"}, {"frequency_cm-1": 266, "symmetry": "Ag", "relative_intensity": null, "raman_active": true, "kinetic_energy": "Na 56%, O 23%, Nb 22%"}, {"frequency_cm-1": 269, "symmetry": "Bu (⊥ b)", "relative_intensity": 14, "raman_active": false, "kinetic_energy": "Na 54%, O 44%"}, {"frequency_cm-1": 274, "symmetry": "Bg", "relative_intensity": null, "raman_active": true, "kinetic_energy": "O 84%"}, {"frequency_cm-1": 275, "symmetry": "Ag", "relative_intensity": null, "raman_active": true, "kinetic_energy": "Na 85%"}, {"frequency_cm-1": 278, "symmetry": "Bu (⊥ b)", "relative_intensity": 11, "raman_active": false, "kinetic_energy": "Na 68%, O 27%"}, {"frequency_cm-1": 282, "symmetry": "Au (∥ b)", "relative_intensity": 0, "raman_active": false, "kinetic_energy": "O 73%, Na 23%", "motion": "bends Nb₄O₁₆ groups"}, {"frequency_cm-1": 289, "symmetry": "Ag", "relative_intensity": null, "raman_active": true, "kinetic_energy": "O 75%", "motion": "bends Nb₄O₁₆ groups"}, {"frequency_cm-1": 294, "symmetry": "Au (∥ b)", "relative_intensity": 22, "raman_active": false, "kinetic_energy": "Na 78%, O 18%"}, {"frequency_cm-1": 295, "symmetry": "Bg", "relative_intensity": null, "raman_active": true, "kinetic_energy": "O 84%", "motion": "bends Nb₄O₁₆ groups"}, {"frequency_cm-1": 302, "symmetry": "Bg", "relative_intensity": null, "raman_active": true, "kinetic_energy": "O 58%, Na 38%"}, {"frequency_cm-1": 303, "symmetry": "Bu (⊥ b)", "relative_intensity": 23, "raman_active": false, "kinetic_energy": "Na 66%, O 30%"}, {"frequency_cm-1": 306, "symmetry": "Bu (⊥ b)", "relative_intensity": 6, "raman_active": false, "kinetic_energy": "Na 50%, O 36%"}, {"frequency_cm-1": 312, "symmetry": "Au (∥ b)", "relative_intensity": 0, "raman_active": false, "kinetic_energy": "O 81%, Na 17%", "motion": "bends Nb₄O₁₆ groups"}, {"frequency_cm-1": 314, "symmetry": "Ag", "relative_intensity": null, "raman_active": true, "kinetic_energy": "O 86%", "motion": "bends Nb₄O₁₆ groups"}, {"frequency_cm-1": 320, "symmetry": "Bg", "relative_intensity": null, "raman_active": true, "kinetic_energy": "Na 49%, O 48%"}, {"frequency_cm-1": 329, "symmetry": "Bg", "relative_intensity": null, "raman_active": true, "kinetic_energy": "O 95%", "motion": "bends Nb₄O₁₆ groups"}, {"frequency_cm-1": 335, "symmetry": "Au (∥ b)", "relative_intensity": 0, "raman_active": false, "kinetic_energy": "O 79%, Na 20%", "motion": "bends Nb₄O₁₆ groups"}, {"frequency_cm-1": 335, "symmetry": "Bu (⊥ b)", "relative_intensity": 16, "raman_active": false, "kinetic_energy": "O 47%, Na 42%"}, {"frequency_cm-1": 349, "symmetry": "Ag", "relative_intensity": null, "raman_active": true, "kinetic_energy": "O 95%"}, {"frequency_cm-1": 351, "symmetry": "Bu (⊥ b)", "relative_intensity": 4, "raman_active": false, "kinetic_energy": "O 66%, Na 33%"}, {"frequency_cm-1": 357, "symmetry": "Bu (⊥ b)", "relative_intensity": 5, "raman_active": false, "kinetic_energy": "O 70%, Na 29%"}, {"frequency_cm-1": 360, "symmetry": "Au (∥ b)", "relative_intensity": 3, "raman_active": false, "kinetic_energy": "O 83%, Na 16%", "motion": "bends Nb₄O₁₆ groups"}, {"frequency_cm-1": 362, "symmetry": "Ag", "relative_intensity": null, "raman_active": true, "kinetic_energy": "O 96%", "motion": "bends Nb₄O₁₆ groups"}, {"frequency_cm-1": 377, "symmetry": "Bg", "relative_intensity": null, "raman_active": true, "kinetic_energy": "O 86%", "motion": "bends Nb₄O₁₆ groups"}, {"frequency_cm-1": 378, "symmetry": "Bu (⊥ b)", "relative_intensity": 89, "raman_active": false, "kinetic_energy": "O 62%, Nb 21%, Na 17%", "motion": "bends Nb₄O₁₆ groups"}, {"frequency_cm-1": 387, "symmetry": "Au (∥ b)", "relative_intensity": 2, "raman_active": false, "kinetic_energy": "O 96%", "motion": "bends Nb₄O₁₆ groups"}, {"frequency_cm-1": 392, "symmetry": "Ag", "relative_intensity": null, "raman_active": true, "kinetic_energy": "O 84%", "motion": "bends Nb₄O₁₆ groups"}, {"frequency_cm-1": 394, "symmetry": "Au (∥ b)", "relative_intensity": 49, "raman_active": false, "kinetic_energy": "O 71%", "motion": "bends Nb₄O₁₆ groups"}, {"frequency_cm-1": 415, "symmetry": "Bu (⊥ b)", "relative_intensity": 27, "raman_active": false, "kinetic_energy": "O 73%, Nb 19%"}, {"frequency_cm-1": 423, "symmetry": "Bu (⊥ b)", "relative_intensity": 3, "raman_active": false, "kinetic_energy": "O 82%", "motion": "bends Nb₄O₁₆ groups"}, {"frequency_cm-1": 428, "symmetry": "Bg", "relative_intensity": null, "raman_active": true, "kinetic_energy": "O 90%", "motion": "bends Nb₄O₁₆ groups"}, {"frequency_cm-1": 431, "symmetry": "Ag", "relative_intensity": null, "raman_active": true, "kinetic_energy": "O 90%", "motion": "bends Nb₄O₁₆ groups"}, {"frequency_cm-1": 437, "symmetry": "Bu (⊥ b)", "relative_intensity": 2, "raman_active": false, "kinetic_energy": "O 86%", "motion": "bends Nb₄O₁₆ groups"}, {"frequency_cm-1": 438, "symmetry": "Au (∥ b)", "relative_intensity": 14, "raman_active": false, "kinetic_energy": "O 89%", "motion": "stretches Nb–O"}, {"frequency_cm-1": 440, "symmetry": "Au (∥ b)", "relative_intensity": 2, "raman_active": false, "kinetic_energy": "O 97%"}, {"frequency_cm-1": 443, "symmetry": "Bg", "relative_intensity": null, "raman_active": true, "kinetic_energy": "O 97%", "motion": "stretches Nb–O antisymmetrically"}, {"frequency_cm-1": 448, "symmetry": "Ag", "relative_intensity": null, "raman_active": true, "kinetic_energy": "O 93%", "motion": "bends Nb₄O₁₆ groups"}, {"frequency_cm-1": 462, "symmetry": "Ag", "relative_intensity": null, "raman_active": true, "kinetic_energy": "O 99%", "motion": "stretches Nb–O"}, {"frequency_cm-1": 491, "symmetry": "Bu (⊥ b)", "relative_intensity": 41, "raman_active": false, "kinetic_energy": "O 92%", "motion": "stretches Nb–O"}, {"frequency_cm-1": 495, "symmetry": "Bg", "relative_intensity": null, "raman_active": true, "kinetic_energy": "O 89%", "motion": "stretches Nb–O"}, {"frequency_cm-1": 511, "symmetry": "Ag", "relative_intensity": null, "raman_active": true, "kinetic_energy": "O 86%", "motion": "stretches Nb–O"}, {"frequency_cm-1": 532, "symmetry": "Bu (⊥ b)", "relative_intensity": 32, "raman_active": false, "kinetic_energy": "O 91%", "motion": "stretches Nb–O"}, {"frequency_cm-1": 562, "symmetry": "Ag", "relative_intensity": null, "raman_active": true, "kinetic_energy": "O 92%", "motion": "stretches Nb–O"}, {"frequency_cm-1": 562, "symmetry": "Au (∥ b)", "relative_intensity": 78, "raman_active": false, "kinetic_energy": "O 89%", "motion": "stretches Nb–O"}, {"frequency_cm-1": 618, "symmetry": "Bg", "relative_intensity": null, "raman_active": true, "kinetic_energy": "O 83%, Nb 16%", "motion": "stretches Nb–O antisymmetrically"}, {"frequency_cm-1": 630, "symmetry": "Bu (⊥ b)", "relative_intensity": 33, "raman_active": false, "kinetic_energy": "O 84%, Nb 16%", "motion": "stretches Nb–O antisymmetrically"}, {"frequency_cm-1": 640, "symmetry": "Ag", "relative_intensity": null, "raman_active": true, "kinetic_energy": "O 85%", "motion": "stretches Nb–O antisymmetrically"}, {"frequency_cm-1": 657, "symmetry": "Bu (⊥ b)", "relative_intensity": 100, "raman_active": false, "kinetic_energy": "O 80%, Nb 19%", "motion": "stretches Nb–O antisymmetrically"}, {"frequency_cm-1": 665, "symmetry": "Au (∥ b)", "relative_intensity": 33, "raman_active": false, "kinetic_energy": "O 87%", "motion": "stretches Nb–O antisymmetrically"}, {"frequency_cm-1": 699, "symmetry": "Bg", "relative_intensity": null, "raman_active": true, "kinetic_energy": "O 83%, Nb 16%", "motion": "stretches Nb–O antisymmetrically"}, {"frequency_cm-1": 725, "symmetry": "Au (∥ b)", "relative_intensity": 9, "raman_active": false, "kinetic_energy": "O 96%", "motion": "stretches Nb–O"}, {"frequency_cm-1": 732, "symmetry": "Ag", "relative_intensity": null, "raman_active": true, "kinetic_energy": "O 98%", "motion": "stretches Nb–O"}, {"frequency_cm-1": 747, "symmetry": "Bu (⊥ b)", "relative_intensity": 9, "raman_active": false, "kinetic_energy": "O 94%", "motion": "stretches Nb–O"}, {"frequency_cm-1": 774, "symmetry": "Ag", "relative_intensity": null, "raman_active": true, "kinetic_energy": "O 90%", "motion": "stretches Nb–O symmetrically"}]}, "structure": {"cell": {"a": 11.077, "b": 12.959, "c": 5.717, "beta": 109.3}, "sites": [["Na", "2a", 0, 0, 0], ["Na", "2b", 0, 0.5, 0], ["Na", "4f", 0.25, 0.25, 0.5], ["Na", "4g", 0, 0.2408, 0], ["Na", "4h", 0, 0.124, 0.5], ["Na", "8j", 0.2456, 0.3734, 0.0203], ["Nb", "4h", 0, 0.3662, 0.5], ["Nb", "4i", 0.2388, 0, 0.47], ["O", "4i", 0.1546, 0, 0.7074], ["O", "4i", 0.3872, 0, 0.3016], ["O", "8j", 0.1042, 0.271, 0.7258], ["O", "8j", 0.1202, 0.3881, 0.3092], ["O", "8j", 0.1455, 0.1082, 0.2682]], "relaxed_in": "r²SCAN", "starting_structure": "a measured one from the Crystallography Open Database"}, "ground_state": {"method": "r²SCAN", "program": "dft", "energy_above_hull_meV_per_atom": 0, "magnetic_order": "none"}, "notes_on_the_results": {"notes": ["The second strongest line, at 378 cm⁻¹, is 89% as strong as the strongest, so a small error could make them change places.", "The Born charges, as means over directions and each element's atoms, are 1.08 for Na, 4.74 for Nb and −2.00 for O. A line's dipole needn't follow from the mean Born charges, since their principal values run from 0.57 to 1.51 for Na, from 3.69 to 5.57 for Nb and from −3.37 to −1.14 for O."]}, "run_times": {"this_property": ["r²SCAN DFPT Γ-point phonons, permittivity and Born charges with their ground state (32 atoms, 32 k-points, further k-points of its own for the field's response): 3.4 min on 16 vCPUs (Intel Xeon)."]}}